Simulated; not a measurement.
{"conductor": "Ta2N (anti-CdI2 type)", "space_group": "P-3m1 (164)", "shape": "a free-standing (0001) film with both faces ending in Ta that, as cut, lies 1.26 Å above the next layer, of N", "atoms_in_the_bare_cut's_repeat": "Ta8N4", "nominal_thickness_nm_at_r²SCAN's_lattice": 1.96, "series": ["The (0001) films of Ta2N (anti-CdI2 type) with both faces ending in Ta that, as cut, lies 1.26 Å above the next layer, of N", "Conductors' bare films of about 1.8 nm in thickness"], "about": "The ballistic conductance counts the channels that are open along the current, with the atoms at rest. It's the most that this perfect periodic structure could pass, with ideal contacts, and isn't a resistivity: a real line conducts far less once it's longer than a mean free path, and roughness can scatter its surface's states most.", "method": "Plane-wave PAW DFT in VASP, in r²SCAN, PBEsol, RPBE and PBEsol+SOC, at 450 eV, with the datasets N and Ta_pv, about 15 Å of vacuum and no dipole correction. The structure is r²SCAN's, and in PBEsol and RPBE it's scaled evenly to that method's own bulk volume, without being relaxed again. PBEsol+SOC adds spin–orbit coupling to PBEsol's converged potential, without further self-consistency. The self-consistent run, which gives the work function, has a Gaussian smearing of 0.06 eV, and k-points that span 60 Å or more. In its fixed potential we took the bands and their slopes at 1015 k-points in r²SCAN, on a mesh that is 3 times as fine near the Fermi level. Our own script then continued each level linearly across its cell of that mesh, found the chemical potential at 300 K, and averaged the number of open channels over the electrons' energies. The bulk's values are calculated likewise, along the same direction. The nominal thickness is that of a layer that holds the conductor's atoms at the bulk's mean volume for an atom. The excess energy is at 0 K, over as much of the bulk crystal as its atoms make. 1 fΩ m² is 10⁻¹⁵ Ω m², and one quantum is 77.5 µS.", "structure_found_by": "It's a flat cut through the crystal. It keeps r²SCAN's bulk lattice along its plane, in the shortest repeat. PBEsol relaxed all its atoms, both as cut and from a shaken start with no symmetry. The shaken one ended no lower, to within 5 meV, so r²SCAN then relaxed the other. Longer repeats and other packings weren't searched, so it needn't be the lowest form, and a real film might reconstruct or break up. r²SCAN's relaxation has 0.1 eV of smearing, and k-points that span 40 Å or more. With those it also tried a start with parallel moments and one with mixed signs. No moment of 0.1 μB stayed that lowers the cell by 3 meV, so the final runs start with no spin.", "tests": "Our sums gave free electrons' exact conductance within 1% in one, two and three dimensions, but they can miscount at a node or a small gap, usually upwards, unless the mesh there is very fine. Several metals' bulk conductances are within about 1% of those that a second code, our DFT code, gave by another method, and CoSi's and CuAl2's within 3%. A finer mesh moved most tested bulks' by at most about 1%. In seven films, of Cu, Ru, Mo, NiAl, MoP, CoSi and NbAs, a cutoff of 600 eV, 5 Å more vacuum, denser k-points or a finer mesh for the bands moved r²SCAN's conductance by at most 1.1%, its excess energy by 0.4% and its work function by 0.03 eV (0.7%). ", "lab_check": "The conductance hasn't been checked against measurements. The work functions missed our check, on 24 clean faces of ten elements, in films of 1.5 nm or more, against Derry, Kern and Worth's recommended values (as arXiv:1902.07811 quotes them). On average r²SCAN's were 0.28 eV (5.9%) off, PBEsol's 0.20 eV (4.2%) and RPBE's 0.41 eV (8.7%), mostly too low, where our mark was 5%. Their changes between faces were 38 to 43% off, against a mark of 35%, though about 89% had the right sign.", "results": {"r²SCAN": {"ballistic_conductance_along": {"[11-20]": {"in_quanta_of_2e2_over_h_per_nm_of_width": 14.8, "per_area_of_the_cross_section_per_fOhm_m2": 0.586, "the_bulk's_per_fOhm_m2": 0.703, "over_the_bulk's": 0.833, "quanta_with_the_chemical_potential_shifted_by_eV": {"-0.2": 12.8, "-0.1": 14.5, "+0.1": 14.8, "+0.2": 15.1}, "conductivity_over_the_bulk's_if_all_states_had_one_lifetime": 0.592}, "[1-100]": {"in_quanta_of_2e2_over_h_per_nm_of_width": 14.3, "per_area_of_the_cross_section_per_fOhm_m2": 0.567, "the_bulk's_per_fOhm_m2": 0.706, "over_the_bulk's": 0.803, "quanta_with_the_chemical_potential_shifted_by_eV": {"-0.2": 12.8, "-0.1": 14.1, "+0.1": 14.4, "+0.2": 14.7}, "conductivity_over_the_bulk's_if_all_states_had_one_lifetime": 0.592}}, "density_of_states_at_the_chemical_potential_per_eV_and_atom_of_the_conductor": 0.404, "the_bulk's_density_of_states": 0.38, "work_function_eV": 4.86, "excess_energy_eV_per_atom": 0.265, "excess_energy_per_nominal_surface_J_m2": 3.11}, "PBEsol": {"lengths_scaled_by": 0.9957, "ballistic_conductance_along": {"[11-20]": {"in_quanta_of_2e2_over_h_per_nm_of_width": 16.4, "per_area_of_the_cross_section_per_fOhm_m2": 0.652, "the_bulk's_per_fOhm_m2": 0.692, "over_the_bulk's": 0.942, "quanta_with_the_chemical_potential_shifted_by_eV": {"-0.2": 16.5, "-0.1": 16.5, "+0.1": 15.3, "+0.2": 15.4}, "conductivity_over_the_bulk's_if_all_states_had_one_lifetime": 0.652}, "[1-100]": {"in_quanta_of_2e2_over_h_per_nm_of_width": 16.1, "per_area_of_the_cross_section_per_fOhm_m2": 0.639, "the_bulk's_per_fOhm_m2": 0.697, "over_the_bulk's": 0.917, "quanta_with_the_chemical_potential_shifted_by_eV": {"-0.2": 16.2, "-0.1": 16.5, "+0.1": 14.9, "+0.2": 15.0}, "conductivity_over_the_bulk's_if_all_states_had_one_lifetime": 0.652}}, "density_of_states_at_the_chemical_potential_per_eV_and_atom_of_the_conductor": 0.514, "the_bulk's_density_of_states": 0.377, "work_function_eV": 5.0, "excess_energy_eV_per_atom": 0.272, "excess_energy_per_nominal_surface_J_m2": 3.22}, "RPBE": {"lengths_scaled_by": 1.009, "ballistic_conductance_along": {"[11-20]": {"in_quanta_of_2e2_over_h_per_nm_of_width": 15.3, "per_area_of_the_cross_section_per_fOhm_m2": 0.6, "the_bulk's_per_fOhm_m2": 0.679, "over_the_bulk's": 0.883, "quanta_with_the_chemical_potential_shifted_by_eV": {"-0.2": 15.0, "-0.1": 14.7, "+0.1": 15.1, "+0.2": 15.2}, "conductivity_over_the_bulk's_if_all_states_had_one_lifetime": 0.625}, "[1-100]": {"in_quanta_of_2e2_over_h_per_nm_of_width": 15.0, "per_area_of_the_cross_section_per_fOhm_m2": 0.587, "the_bulk's_per_fOhm_m2": 0.682, "over_the_bulk's": 0.86, "quanta_with_the_chemical_potential_shifted_by_eV": {"-0.2": 14.9, "-0.1": 14.6, "+0.1": 14.7, "+0.2": 14.8}, "conductivity_over_the_bulk's_if_all_states_had_one_lifetime": 0.625}}, "density_of_states_at_the_chemical_potential_per_eV_and_atom_of_the_conductor": 0.474, "the_bulk's_density_of_states": 0.4, "work_function_eV": 4.76, "excess_energy_eV_per_atom": 0.243, "excess_energy_per_nominal_surface_J_m2": 2.8}, "PBEsol+SOC": {"lengths_scaled_by": 0.9957, "ballistic_conductance_along": {"[11-20]": {"in_quanta_of_2e2_over_h_per_nm_of_width": 14.8, "per_area_of_the_cross_section_per_fOhm_m2": 0.589, "the_bulk's_per_fOhm_m2": 0.655, "over_the_bulk's": 0.9, "quanta_with_the_chemical_potential_shifted_by_eV": {"-0.2": 15.8, "-0.1": 15.2, "+0.1": 14.3, "+0.2": 14.6}, "conductivity_over_the_bulk's_if_all_states_had_one_lifetime": 0.606}, "[1-100]": {"in_quanta_of_2e2_over_h_per_nm_of_width": 14.6, "per_area_of_the_cross_section_per_fOhm_m2": 0.58, "the_bulk's_per_fOhm_m2": 0.659, "over_the_bulk's": 0.879, "quanta_with_the_chemical_potential_shifted_by_eV": {"-0.2": 15.5, "-0.1": 15.2, "+0.1": 13.9, "+0.2": 14.2}, "conductivity_over_the_bulk's_if_all_states_had_one_lifetime": 0.606}}, "density_of_states_at_the_chemical_potential_per_eV_and_atom_of_the_conductor": 0.519, "the_bulk's_density_of_states": 0.367}}, "agreement_on_the_conductance_per_area": {"[11-20]": {"range_across_methods_as_percent_of_their_mean": 11, "it_is": "below the bulk's in every method"}, "[1-100]": {"range_across_methods_as_percent_of_their_mean": 12, "it_is": "below the bulk's in every method"}}, "inside_the_film": {"about": "In r²SCAN. The shares of the conductance along [11-20] weigh each state by its projections on the atoms' spheres, which favour d orbitals.", "layers": 12, "spacings_of_the_top_layers_in_the_bulk_and_here_A": [[1.261, 1.236], [1.261, 1.231], [2.374, 2.37]], "percent_of_the_conductance_by_layer_from_the_top": [["Ta", 11.4], ["N", 2.0], ["Ta", 11.4], ["Ta", 9.6], ["N", 1.7], ["Ta", 13.8], ["Ta", 13.8], ["N", 1.7], ["Ta", 9.6], ["Ta", 11.4], ["N", 2.0], ["Ta", 11.4]]}, "structure_in_r²SCAN": {"repeat_A": [[3.0754, 0.0, 0.0], [1.5377, 2.6633, 0.0]], "currents'_directions": {"[11-20]": [1.0, 0.0, 0.0], "[1-100]": [0.0, -1.0, 0.0]}, "atoms_A": [["Ta", 3.075, 1.776, 7.534], ["N", 4.613, 2.663, 8.77], ["Ta", 1.538, 0.888, 10.002], ["Ta", 3.075, 1.776, 12.372], ["N", 4.613, 2.663, 13.644], ["Ta", 1.538, 0.888, 14.911], ["Ta", 3.075, 1.776, 17.289], ["N", 4.613, 2.663, 18.556], ["Ta", 1.538, 0.888, 19.828], ["Ta", 3.075, 1.776, 22.198], ["N", 4.613, 2.663, 23.43], ["Ta", 1.538, 0.888, 24.666]]}, "run_times": ["r²SCAN relaxation of a bulk crystal, in VASP, 2 runs (3 atoms): 51 to 266 s each on 16 vCPUs (AMD EPYC).", "r²SCAN bands of a bulk crystal, in VASP (3 atoms): 279 s on 32 vCPUs (Intel Xeon).", "PBEsol relaxation of a bulk crystal, in VASP, 2 runs (3 atoms): 14 to 103 s each on 16 vCPUs (AMD EPYC).", "PBEsol bands of a bulk crystal, in VASP (3 atoms): 78 s on 32 vCPUs (AMD EPYC).", "RPBE relaxation of a bulk crystal, in VASP, 2 runs (3 atoms): 65 to 81 s each on 16 vCPUs (AMD EPYC).", "RPBE bands of a bulk crystal, in VASP (3 atoms): 139 s on 32 vCPUs (AMD EPYC).", "PBEsol bands with spin–orbit coupling of a bulk crystal, in VASP (3 atoms): 361 s on 32 vCPUs (Intel Xeon).", "PBEsol relaxation of a film, in VASP, 2 runs (12 atoms): 215 to 1,318 s each on 16 vCPUs (AMD EPYC).", "r²SCAN relaxation of a film, in VASP (12 atoms): 851 s on 16 vCPUs (Intel Xeon).", "r²SCAN single point of a film, in VASP, 2 runs (12 atoms): 422 to 699 s each on 16 vCPUs (AMD EPYC).", "r²SCAN bands of a film, in VASP (12 atoms): 8,286 s on 16 vCPUs (AMD EPYC).", "r²SCAN single point of a bulk crystal, in VASP (3 atoms): 77 s on 16 vCPUs (Intel Xeon).", "PBEsol bands of a film, in VASP (12 atoms): 2,583 s on 16 vCPUs (Intel Xeon).", "PBEsol single point of a bulk crystal, in VASP (3 atoms): 30 s on 16 vCPUs (AMD EPYC).", "RPBE bands of a film, in VASP (12 atoms): 2,684 s on 16 vCPUs (AMD EPYC).", "RPBE single point of a bulk crystal, in VASP (3 atoms): 27 s on 16 vCPUs (Intel Xeon).", "PBEsol bands with spin–orbit coupling of a film, in VASP (12 atoms): 16,635 s on 16 vCPUs (Intel Xeon)."]}